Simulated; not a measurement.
{"material": "amorphous Lu₂O₃ on Ge", "family": "amorphous insulators on silicon, germanium and other cubic channels", "design": {"channel": "Ge", "host": "Lu", "guest": null, "share": 0.3, "nitrogen": 0}, "what": "one periodic stack of amorphous Lu₂O₃ and Ge(001), with two interfaces", "formula": "Lu48Ge88O88", "method": "A stack is periodic, with two abrupt interfaces on Ge(001), and has no native oxide, interlayer, hydrogen or fixed charge. The insulator has just enough extra anions to take the electrons of the faces' cut bonds. The insulator was melted and quenched between the faces by the learned potential PET-MAD, with every mass set to 25 u, under restraints that keep the channel whole, its back bonds free of anions, the anions apart and the film unpolarised. Then r²SCAN relaxed it for up to about eight steps at one k-point, with the channel's inner planes held, and lined up the two sides by the potentials at their atoms. The insulator's edges are medians over 6 cells of the glass alone, which PET-MAD quenched and r²SCAN relaxed. They are from PBE0 with 1/ε∞ of exact exchange, in one snapshot of PET-MAD's zero-point and 300 K vibrations. The channel's edges are HSE06's at r²SCAN's lattice, with the valence edge raised as spin–orbit coupling raises r²SCAN's. The code is our DFT code, but for the channel's lattice and spin–orbit shift and the glass's ε∞, which are VASP's.", "check_against_measurements": {"summary": "This method failed its check, against internal photoemission from one group on 12 channels and photoemission from seven groups on silicon. Between channels, a change in the insulator's conduction edge over the channel's valence edge was 0.68 eV off (root mean square), where 0.5 was allowed and predicting no change gives 0.70. A change of insulator was 0.69 eV off for electrons, against 0.64, and 0.87 for holes, against 0.92. Without silica, both were about twice as far off as predicting no change. Against internal photoemission, the conduction edges of insulators other than silica lay 0.5 eV too low on silicon, on average, and 0.5 eV too high on germanium. Barriers for holes were 0.7 eV too high on average, and Al₂O₃'s and HfO₂'s on silicon 0.9 to 2.3 eV too high. Nine of the alloy channels weren't compared, SiGe among them. The channel's gap, which the barrier for electrons subtracts, is unchecked, as are the density, the permittivity and the bonds.", "properties": {}}, "caveats": ["The potential feels no long-range field, and it sets where the ions near the interface end up, and so the interface's dipole. Melting eight pairs again in r²SCAN moved their mean barriers by up to 0.7 eV, and the standard errors leave that out.", "A stack has a gap if r²SCAN gives it over 0.3 eV at its one k-point. The others are averaged in, and the mean is unsound if they are the majority.", "By our own rule, a cell is partly crystallised if its cations' strongest Bragg peak is over half a perfect crystal's. Glassy ones have 0.15 to 0.4 of it, and some lie between.", "The hybrid's gaps of these glasses can miss those of real films by about 2 eV either way. Silica's is 9.9 eV against a measured 8.9 (Afanas'ev and Stesmans, 2000)."], "this_stack": {"electron_barrier_ev": 2.755, "hole_barrier_ev": 2.122, "r2scan_gap_at_one_k_point_ev": 0.469}, "mean_of_all_stacks": {"electron_barrier_ev": 2.589, "hole_barrier_ev": 2.287, "percent_with_a_gap": 80.0}, "partly_crystallised": false, "strongest_bragg_peak_of_the_cations": 0.366, "mean_atom_of_the_channel_faces": {"bonds_to_insulator_anions": 1.938, "bonds_to_insulator_cations": 0.0, "bonds_along_the_face": 0.125, "share_with_under_four_bonds": 0.0}, "largest_force_left_ev_angstrom": 0.095, "quench_ps": 14.1, "structure_from_learned_potential": {"lattice_angstrom": [[11.361, 0.0, 0.0], [0.0, 11.361, 0.0], [0.0, 0.0, 30.806]], "sites_fractional": [["Ge", 0.0337, 0.011, 0.4628], ["Ge", 0.2427, 0.2353, 0.4546], ["Ge", 0.069, 0.5554, 0.4593], ["Ge", 0.2233, 0.7192, 0.4526], ["Ge", 0.504, 0.0246, 0.4524], ["Ge", 0.7471, 0.1811, 0.4858], ["Ge", 0.5257, 0.5341, 0.4631], ["Ge", 0.753, 0.7483, 0.4552], ["Ge", 0.1276, 0.3836, 0.4155], ["Ge", 0.3796, 0.1383, 0.4051], ["Ge", 0.132, 0.8779, 0.4119], ["Ge", 0.3839, 0.6266, 0.4121], ["Ge", 0.6418, 0.3656, 0.4258], ["Ge", 0.8764, 0.1263, 0.4221], ["Ge", 0.6276, 0.8825, 0.4131], ["Ge", 0.8921, 0.6233, 0.4158], ["Ge", 0.9972, 0.2538, 0.372], ["Ge", 0.2549, 0.0022, 0.3666], ["Ge", 0.0026, 0.7544, 0.368], ["Ge", 0.2557, 0.5005, 0.3678], ["Ge", 0.5129, 0.2685, 0.3685], ["Ge", 0.7573, 0.0056, 0.3701], ["Ge", 0.504, 0.7562, 0.3677], ["Ge", 0.751, 0.4971, 0.3728], ["Ge", 0.125, 0.125, 0.3227], ["Ge", 0.375, 0.375, 0.3227], ["Ge", 0.125, 0.625, 0.3227], ["Ge", 0.375, 0.875, 0.3227], ["Ge", 0.625, 0.125, 0.3227], ["Ge", 0.875, 0.375, 0.3227], ["Ge", 0.625, 0.625, 0.3227], ["Ge", 0.875, 0.875, 0.3227], ["Ge", 0.0, 0.0, 0.2766], ["Ge", 0.25, 0.25, 0.2766], ["Ge", 0.0, 0.5, 0.2766], ["Ge", 0.25, 0.75, 0.2766], ["Ge", 0.5, 0.0, 0.2766], ["Ge", 0.75, 0.25, 0.2766], ["Ge", 0.5, 0.5, 0.2766], ["Ge", 0.75, 0.75, 0.2766], ["Ge", 0.125, 0.375, 0.2305], ["Ge", 0.375, 0.125, 0.2305], ["Ge", 0.125, 0.875, 0.2305], ["Ge", 0.375, 0.625, 0.2305], ["Ge", 0.625, 0.375, 0.2305], ["Ge", 0.875, 0.125, 0.2305], ["Ge", 0.625, 0.875, 0.2305], ["Ge", 0.875, 0.625, 0.2305], ["Ge", 0.0, 0.25, 0.1844], ["Ge", 0.25, 0.0, 0.1844], ["Ge", 0.0, 0.75, 0.1844], ["Ge", 0.25, 0.5, 0.1844], ["Ge", 0.5, 0.25, 0.1844], ["Ge", 0.75, 0.0, 0.1844], ["Ge", 0.5, 0.75, 0.1844], ["Ge", 0.75, 0.5, 0.1844], ["Ge", 0.125, 0.125, 0.1383], ["Ge", 0.375, 0.375, 0.1383], ["Ge", 0.125, 0.625, 0.1383], ["Ge", 0.375, 0.875, 0.1383], ["Ge", 0.625, 0.125, 0.1383], ["Ge", 0.875, 0.375, 0.1383], ["Ge", 0.625, 0.625, 0.1383], ["Ge", 0.875, 0.875, 0.1383], ["Ge", 0.0011, 0.0041, 0.0895], ["Ge", 0.2426, 0.2506, 0.0892], ["Ge", 0.9943, 0.5035, 0.0893], ["Ge", 0.2455, 0.7519, 0.0916], ["Ge", 0.49, 0.0139, 0.0934], ["Ge", 0.7459, 0.2515, 0.0913], ["Ge", 0.4987, 0.5015, 0.0915], ["Ge", 0.7478, 0.7484, 0.0913], ["Ge", 0.112, 0.3729, 0.0419], ["Ge", 0.3636, 0.1233, 0.0412], ["Ge", 0.1282, 0.8773, 0.0425], ["Ge", 0.3688, 0.6248, 0.047], ["Ge", 0.6136, 0.3692, 0.0448], ["Ge", 0.8715, 0.1319, 0.044], ["Ge", 0.6156, 0.8852, 0.0536], ["Ge", 0.8636, 0.6212, 0.0402], ["Ge", 0.9641, 0.2736, 0.9925], ["Ge", 0.2703, 0.9762, 0.9912], ["Ge", 0.9822, 0.7683, 0.9992], ["Ge", 0.2569, 0.4871, 0.0006], ["Ge", 0.4693, 0.2663, 0.9952], ["Ge", 0.7561, 0.9823, 0.0061], ["Ge", 0.4859, 0.7716, 0.0088], ["Ge", 0.742, 0.4774, 0.9946], ["Lu", 0.623, 0.3371, 0.905], ["Lu", 0.6031, 0.305, 0.6787], ["O", 0.2274, 0.304, 0.8803], ["O", 0.7976, 0.3674, 0.686], ["O", 0.7914, 0.7697, 0.5963], ["O", 0.53, 0.209, 0.9466], ["Lu", 0.0782, 0.8783, 0.8356], ["Lu", 0.8418, 0.8828, 0.7547], ["O", 0.4331, 0.5673, 0.7766], ["Lu", 0.8893, 0.3342, 0.8926], ["Lu", 0.333, 0.4651, 0.9062], ["O", 0.2064, 0.7834, 0.8741], ["Lu", 0.8011, 0.262, 0.5777], ["Lu", 0.7653, 0.529, 0.6464], ["O", 0.4583, 0.5652, 0.5126], ["O", 0.9597, 0.2366, 0.7375], ["O", 0.5729, 0.4855, 0.6803], ["O", 0.9304, 0.1894, 0.6287], ["O", 0.9859, 0.9913, 0.8823], ["Lu", 0.6218, 0.825, 0.8237], ["O", 0.9473, 0.6162, 0.6377], ["O", 0.6209, 0.6036, 0.6062], ["Lu", 0.3534, 0.2426, 0.8337], ["Lu", 0.5494, 0.0943, 0.6149], ["Lu", 0.1075, 0.4178, 0.8308], ["O", 0.0982, 0.4178, 0.6223], ["O", 0.3508, 0.4548, 0.5911], ["O", 0.2491, 0.9269, 0.5753], ["Lu", 0.1263, 0.8917, 0.7186], ["O", 0.3959, 0.9583, 0.4846], ["Lu", 0.1238, 0.1332, 0.8963], ["Lu", 0.315, 0.1166, 0.6994], ["O", 0.423, 0.6347, 0.9056], ["Lu", 0.1359, 0.5813, 0.6617], ["Lu", 0.8285, 0.3676, 0.759], ["O", 0.2528, 0.7508, 0.5088], ["O", 0.7223, 0.0028, 0.9515], ["O", 0.4714, 0.376, 0.8674], ["O", 0.1966, 0.1806, 0.5897], ["Lu", 0.0922, 0.6396, 0.8987], ["O", 0.655, 0.4871, 0.9468], ["Lu", 0.5813, 0.9486, 0.7194], ["O", 0.2029, 0.826, 0.782], ["O", 0.9902, 0.91, 0.6001], ["O", 0.0869, 0.528, 0.5156], ["O", 0.6907, 0.4984, 0.7639], ["Lu", 0.0197, 0.6188, 0.762], ["Lu", 0.2985, 0.6778, 0.8136], ["O", 0.4975, 0.9459, 0.6545], ["O", 0.8714, 0.8804, 0.9898], ["Lu", 0.6723, 0.6767, 0.5473], ["O", 0.9396, 0.48, 0.7967], ["Lu", 0.3759, 0.8129, 0.9024], ["O", 0.1502, 0.114, 0.4785], ["Lu", 0.0838, 0.1582, 0.7794], ["O", 0.3813, 0.8626, 0.9753], ["Lu", 0.3367, 0.8293, 0.6448], ["O", 0.2334, 0.9802, 0.666], ["O", 0.8154, 0.103, 0.5295], ["Lu", 0.9991, 0.3259, 0.6776], ["O", 0.3148, 0.2686, 0.5022], ["O", 0.7373, 0.4346, 0.8624], ["O", 0.4866, 0.1018, 0.8391], ["O", 0.9785, 0.9848, 0.6844], ["O", 0.4421, 0.0502, 0.7477], ["Lu", 0.5933, 0.6357, 0.7281], ["O", 0.5574, 0.858, 0.8975], ["O", 0.2143, 0.0722, 0.8368], ["O", 0.7962, 0.792, 0.5077], ["O", 0.795, 0.7142, 0.8975], ["Lu", 0.8528, 0.8832, 0.9154], ["O", 0.9877, 0.4876, 0.8827], ["O", 0.7527, 0.9064, 0.6898], ["O", 0.6489, 0.6371, 0.4751], ["Lu", 0.5696, 0.4734, 0.8138], ["O", 0.0122, 0.7597, 0.9436], ["Lu", 0.112, 0.8222, 0.5567], ["O", 0.2352, 0.0271, 0.9395], ["O", 0.1654, 0.2212, 0.6779], ["O", 0.0063, 0.7044, 0.8342], ["Lu", 0.0013, 0.5208, 0.5794], ["O", 0.9935, 0.235, 0.8439], ["Lu", 0.3172, 0.4398, 0.7477], ["Lu", 0.6064, 0.0442, 0.8999], ["Lu", 0.6308, 0.798, 0.6347], ["Lu", 0.9013, 0.7941, 0.6555], ["O", 0.8485, 0.3713, 0.9699], ["Lu", 0.2861, 0.1087, 0.5389], ["Lu", 0.2665, 0.3235, 0.6279], ["O", 0.1389, 0.6555, 0.588], ["O", 0.7351, 0.6862, 0.6824], ["Lu", 0.4526, 0.5605, 0.6352], ["O", 0.6513, 0.2576, 0.6162], ["O", 0.7474, 0.3163, 0.5115], ["O", 0.4297, 0.2228, 0.657], ["O", 0.4657, 0.3141, 0.7768], ["O", 0.2263, 0.5441, 0.8591], ["O", 0.0064, 0.2299, 0.94], ["O", 0.3757, 0.7099, 0.5907], ["Lu", 0.5871, 0.1579, 0.7798], ["O", 0.1877, 0.5521, 0.7765], ["O", 0.7291, 0.0191, 0.6121], ["Lu", 0.2908, 0.581, 0.5484], ["O", 0.619, 0.639, 0.8419], ["O", 0.7411, 0.1969, 0.8882], ["O", 0.0308, 0.4947, 0.7094], ["O", 0.7891, 0.7474, 0.7942], ["O", 0.6943, 0.9924, 0.7793], ["O", 0.5574, 0.8008, 0.7576], ["Lu", 0.8316, 0.9316, 0.5589], ["Lu", 0.6161, 0.6633, 0.9132], ["O", 0.5979, 0.7131, 0.9784], ["O", 0.2008, 0.7488, 0.6814], ["Lu", 0.8263, 0.6068, 0.8409], ["O", 0.6039, 0.1169, 0.4811], ["O", 0.0103, 0.9302, 0.5107], ["O", 0.2013, 0.5446, 0.9515], ["O", 0.9679, 0.9939, 0.7899], ["O", 0.4142, 0.827, 0.8313], ["O", 0.7466, 0.2365, 0.7968], ["O", 0.2046, 0.0464, 0.7493], ["O", 0.5847, 0.8279, 0.563], ["O", 0.8358, 0.4437, 0.587], ["O", 0.6522, 0.1389, 0.7068], ["Lu", 0.3359, 0.9702, 0.7978], ["Lu", 0.8144, 0.0832, 0.6707], ["O", 0.2995, 0.4782, 0.6797], ["Lu", 0.8383, 0.0961, 0.8332], ["O", 0.216, 0.3036, 0.7865], ["Lu", 0.0887, 0.0687, 0.6304], ["O", 0.3673, 0.3835, 0.9748], ["O", 0.4803, 0.7191, 0.6728], ["Lu", 0.4119, 0.8643, 0.5439], ["O", 0.7415, 0.9587, 0.8631], ["O", 0.9749, 0.7711, 0.7235], ["O", 0.4475, 0.0514, 0.5634]]}, "structure_after_r2scan": {"lattice_angstrom": [[11.361, 0.0, 0.0], [0.0, 11.361, 0.0], [0.0, 0.0, 30.806]], "sites_fractional": [["Ge", 0.0329, 0.0045, 0.464], ["Ge", 0.24, 0.2296, 0.4566], ["Ge", 0.0687, 0.5507, 0.4607], ["Ge", 0.2205, 0.7135, 0.4543], ["Ge", 0.5011, 0.0158, 0.4538], ["Ge", 0.7447, 0.1712, 0.4872], ["Ge", 0.5195, 0.5355, 0.4643], ["Ge", 0.748, 0.7411, 0.4567], ["Ge", 0.1256, 0.3784, 0.4171], ["Ge", 0.3767, 0.1322, 0.4077], ["Ge", 0.1323, 0.8733, 0.4121], ["Ge", 0.3795, 0.6266, 0.411], ["Ge", 0.6278, 0.3766, 0.422], ["Ge", 0.874, 0.1213, 0.4222], ["Ge", 0.6262, 0.8776, 0.4143], ["Ge", 0.8911, 0.6227, 0.4177], ["Ge", 0.9964, 0.2505, 0.3722], ["Ge", 0.2531, 0.0002, 0.3669], ["Ge", 0.0011, 0.7518, 0.3682], ["Ge", 0.2526, 0.4957, 0.3683], ["Ge", 0.508, 0.2605, 0.3687], ["Ge", 0.7548, 0.0014, 0.3701], ["Ge", 0.5044, 0.7535, 0.3678], ["Ge", 0.754, 0.4982, 0.3726], ["Ge", 0.125, 0.125, 0.3227], ["Ge", 0.375, 0.375, 0.3227], ["Ge", 0.125, 0.625, 0.3227], ["Ge", 0.375, 0.875, 0.3227], ["Ge", 0.625, 0.125, 0.3227], ["Ge", 0.875, 0.375, 0.3227], ["Ge", 0.625, 0.625, 0.3227], ["Ge", 0.875, 0.875, 0.3227], ["Ge", 0.0, 0.0, 0.2766], ["Ge", 0.25, 0.25, 0.2766], ["Ge", 0.0, 0.5, 0.2766], ["Ge", 0.25, 0.75, 0.2766], ["Ge", 0.5, 0.0, 0.2766], ["Ge", 0.75, 0.25, 0.2766], ["Ge", 0.5, 0.5, 0.2766], ["Ge", 0.75, 0.75, 0.2766], ["Ge", 0.125, 0.375, 0.2305], ["Ge", 0.375, 0.125, 0.2305], ["Ge", 0.125, 0.875, 0.2305], ["Ge", 0.375, 0.625, 0.2305], ["Ge", 0.625, 0.375, 0.2305], ["Ge", 0.875, 0.125, 0.2305], ["Ge", 0.625, 0.875, 0.2305], ["Ge", 0.875, 0.625, 0.2305], ["Ge", 0.0, 0.25, 0.1844], ["Ge", 0.25, 0.0, 0.1844], ["Ge", 0.0, 0.75, 0.1844], ["Ge", 0.25, 0.5, 0.1844], ["Ge", 0.5, 0.25, 0.1844], ["Ge", 0.75, 0.0, 0.1844], ["Ge", 0.5, 0.75, 0.1844], ["Ge", 0.75, 0.5, 0.1844], ["Ge", 0.125, 0.125, 0.1383], ["Ge", 0.375, 0.375, 0.1383], ["Ge", 0.125, 0.625, 0.1383], ["Ge", 0.375, 0.875, 0.1383], ["Ge", 0.625, 0.125, 0.1383], ["Ge", 0.875, 0.375, 0.1383], ["Ge", 0.625, 0.625, 0.1383], ["Ge", 0.875, 0.875, 0.1383], ["Ge", 0.0033, 0.0022, 0.0908], ["Ge", 0.2442, 0.2485, 0.0906], ["Ge", 0.9952, 0.5021, 0.0905], ["Ge", 0.2482, 0.7496, 0.0929], ["Ge", 0.4924, 0.0121, 0.0947], ["Ge", 0.7475, 0.25, 0.0925], ["Ge", 0.4998, 0.5004, 0.0926], ["Ge", 0.7491, 0.7471, 0.0923], ["Ge", 0.1145, 0.3711, 0.044], ["Ge", 0.3668, 0.1217, 0.0432], ["Ge", 0.1306, 0.8743, 0.0447], ["Ge", 0.3716, 0.6238, 0.048], ["Ge", 0.6157, 0.3675, 0.0466], ["Ge", 0.8736, 0.1294, 0.0458], ["Ge", 0.618, 0.884, 0.055], ["Ge", 0.8645, 0.6191, 0.0414], ["Ge", 0.9689, 0.2699, 0.9954], ["Ge", 0.273, 0.9735, 0.9946], ["Ge", 0.9844, 0.7658, 0.0029], ["Ge", 0.2593, 0.4844, 0.0036], ["Ge", 0.4728, 0.2641, 0.9981], ["Ge", 0.7597, 0.9796, 0.0086], ["Ge", 0.4904, 0.7691, 0.0107], ["Ge", 0.7461, 0.4722, 0.9977], ["Lu", 0.6281, 0.3343, 0.9075], ["Lu", 0.6057, 0.2956, 0.6797], ["O", 0.2327, 0.3011, 0.8838], ["O", 0.7999, 0.3608, 0.6879], ["O", 0.7953, 0.7569, 0.5974], ["O", 0.5331, 0.2065, 0.9501], ["Lu", 0.0788, 0.8693, 0.8377], ["Lu", 0.844, 0.8797, 0.7573], ["O", 0.4368, 0.563, 0.7789], ["Lu", 0.8947, 0.329, 0.8944], ["Lu", 0.3373, 0.4608, 0.909], ["O", 0.2091, 0.7808, 0.8773], ["Lu", 0.8037, 0.2622, 0.5777], ["Lu", 0.7651, 0.5215, 0.6484], ["O", 0.4464, 0.5556, 0.5123], ["O", 0.9665, 0.2375, 0.7415], ["O", 0.5734, 0.4766, 0.683], ["O", 0.9292, 0.1833, 0.6286], ["O", 0.9936, 0.9846, 0.8856], ["Lu", 0.6254, 0.8219, 0.8262], ["O", 0.9469, 0.6053, 0.6411], ["O", 0.6191, 0.5938, 0.6084], ["Lu", 0.3581, 0.2378, 0.837], ["Lu", 0.5464, 0.0847, 0.6159], ["Lu", 0.1139, 0.4145, 0.8335], ["O", 0.0968, 0.4095, 0.6239], ["O", 0.3503, 0.4476, 0.5926], ["O", 0.2478, 0.9179, 0.576], ["Lu", 0.1266, 0.8858, 0.7205], ["O", 0.393, 0.9474, 0.4855], ["Lu", 0.127, 0.1289, 0.8978], ["Lu", 0.3177, 0.1067, 0.7], ["O", 0.4275, 0.6316, 0.9112], ["Lu", 0.138, 0.5728, 0.6639], ["Lu", 0.8317, 0.3651, 0.7614], ["O", 0.2503, 0.7435, 0.51], ["O", 0.7251, 0.9994, 0.9546], ["O", 0.4761, 0.3737, 0.8707], ["O", 0.2004, 0.1702, 0.5913], ["Lu", 0.0956, 0.6357, 0.9015], ["O", 0.6599, 0.4843, 0.9505], ["Lu", 0.5822, 0.9427, 0.7217], ["O", 0.2044, 0.8209, 0.7847], ["O", 0.9878, 0.9041, 0.6013], ["O", 0.0835, 0.5221, 0.5169], ["O", 0.6952, 0.4983, 0.7671], ["Lu", 0.0246, 0.611, 0.7639], ["Lu", 0.3024, 0.6727, 0.8153], ["O", 0.4942, 0.9405, 0.6572], ["O", 0.8758, 0.879, 0.9935], ["Lu", 0.6846, 0.6603, 0.5507], ["O", 0.943, 0.4762, 0.8002], ["Lu", 0.3794, 0.8078, 0.9046], ["O", 0.1469, 0.1081, 0.4797], ["Lu", 0.0887, 0.1543, 0.7821], ["O", 0.3832, 0.8603, 0.9785], ["Lu", 0.3358, 0.8204, 0.6465], ["O", 0.2318, 0.9715, 0.6672], ["O", 0.8085, 0.0975, 0.5326], ["Lu", 0.0008, 0.317, 0.68], ["O", 0.314, 0.2582, 0.5041], ["O", 0.7432, 0.4321, 0.8665], ["O", 0.4952, 0.1, 0.8429], ["O", 0.978, 0.9796, 0.6861], ["O", 0.4447, 0.047, 0.7506], ["Lu", 0.5948, 0.6303, 0.7294], ["O", 0.5616, 0.8543, 0.9015], ["O", 0.2254, 0.0723, 0.84], ["O", 0.7962, 0.7848, 0.5083], ["O", 0.8011, 0.7101, 0.9018], ["Lu", 0.8582, 0.8805, 0.9181], ["O", 0.9961, 0.4802, 0.8866], ["O", 0.753, 0.8997, 0.6924], ["O", 0.6466, 0.6276, 0.4777], ["Lu", 0.5726, 0.4708, 0.8163], ["O", 0.0176, 0.7544, 0.9481], ["Lu", 0.1093, 0.8158, 0.5582], ["O", 0.2342, 0.0278, 0.9443], ["O", 0.1679, 0.2131, 0.6797], ["O", 0.0108, 0.696, 0.8383], ["Lu", 0.9994, 0.5154, 0.5817], ["O", 0.9993, 0.2273, 0.8472], ["Lu", 0.3226, 0.432, 0.75], ["Lu", 0.6099, 0.0416, 0.9017], ["Lu", 0.6307, 0.7939, 0.6353], ["Lu", 0.9001, 0.7839, 0.6584], ["O", 0.8543, 0.3687, 0.9745], ["Lu", 0.2858, 0.0956, 0.5402], ["Lu", 0.2674, 0.315, 0.6294], ["O", 0.135, 0.6498, 0.5901], ["O", 0.7353, 0.6801, 0.683], ["Lu", 0.4522, 0.5528, 0.6374], ["O", 0.6607, 0.241, 0.6183], ["O", 0.7461, 0.3112, 0.5089], ["O", 0.4325, 0.2146, 0.6574], ["O", 0.4695, 0.311, 0.7799], ["O", 0.232, 0.5421, 0.8623], ["O", 0.0109, 0.2252, 0.9435], ["O", 0.372, 0.7007, 0.5924], ["Lu", 0.5901, 0.1547, 0.7822], ["O", 0.1924, 0.5452, 0.7794], ["O", 0.721, 0.9964, 0.6137], ["Lu", 0.2853, 0.5727, 0.5509], ["O", 0.6226, 0.6357, 0.8456], ["O", 0.745, 0.1928, 0.8916], ["O", 0.0342, 0.4868, 0.7119], ["O", 0.7945, 0.7482, 0.7989], ["O", 0.6972, 0.9888, 0.7827], ["O", 0.5633, 0.7947, 0.76], ["Lu", 0.8291, 0.9212, 0.5606], ["Lu", 0.6215, 0.6613, 0.9164], ["O", 0.6053, 0.7078, 0.9828], ["O", 0.2027, 0.74, 0.6844], ["Lu", 0.8296, 0.6037, 0.8437], ["O", 0.6, 0.1131, 0.481], ["O", 0.0068, 0.9256, 0.5116], ["O", 0.2044, 0.5402, 0.9549], ["O", 0.9713, 0.9899, 0.7926], ["O", 0.418, 0.8224, 0.834], ["O", 0.7495, 0.2345, 0.7995], ["O", 0.2078, 0.0401, 0.7513], ["O", 0.5857, 0.8096, 0.5637], ["O", 0.8267, 0.4474, 0.5848], ["O", 0.656, 0.1326, 0.7094], ["Lu", 0.3376, 0.9651, 0.8], ["Lu", 0.8105, 0.0737, 0.6695], ["O", 0.3, 0.4677, 0.6815], ["Lu", 0.8398, 0.0918, 0.8345], ["O", 0.2211, 0.2991, 0.7898], ["Lu", 0.0876, 0.0602, 0.6315], ["O", 0.3712, 0.3816, 0.9793], ["O", 0.4808, 0.7128, 0.6744], ["Lu", 0.4135, 0.8514, 0.545], ["O", 0.7467, 0.9555, 0.8666], ["O", 0.9753, 0.7644, 0.7261], ["O", 0.448, 0.0367, 0.5641]]}, "definitions": "The barrier for holes is the channel's valence edge less the insulator's, and that for electrons is the insulator's conduction edge less the channel's. By our own rule, the glass's valence edge passes over one filled level for every 20 anions, which in oxides usually puts it 0.2 to 0.7 eV under the highest, and with nitrogen can put it further. Its conduction edge passes over up to as many empty levels that are spread over fewer than ten atoms.", "run_times": ["r²SCAN and HSE06 on the channel's crystal in our DFT code (8 atoms): 44 s on 16 vCPUs (Intel Xeon).", "melt, quench and vibrations of the glass with PET-MAD, 6 runs (100 atoms): 776 to 1,995 s each on 4 vCPUs (AMD EPYC, Intel Xeon).", "r²SCAN relaxation of the glass in our DFT code, 6 runs (100 atoms): 135 to 831 s each on 16 vCPUs (AMD EPYC).", "levels of the glass in our DFT code, once with HSE06 and twice with dielectric-dependent PBE0, 6 runs (100 atoms): 531 to 915 s each on 16 vCPUs (AMD EPYC, Intel Xeon).", "melt and quench of the insulator on the channel with PET-MAD, 10 runs (224 atoms): 529 to 1,163 s each on 16 vCPUs (AMD EPYC, Intel Xeon).", "r²SCAN relaxation of the stack in our DFT code, 10 runs (224 atoms): 312 to 574 s each on 16 vCPUs (AMD EPYC, Intel Xeon)."]}